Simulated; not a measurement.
{"formula": "PbCu6O2(SeO3)2Cl5", "space_group": "C2/m", "property": "band gap", "method": {"name": "HSE06, without phonons or spin–orbit coupling, but for the values that name the coupling", "program": "dft", "known_error": "In our tests on nine magnetic oxides of copper, HSE06's gap was always wider than the measured one, by 1.4 eV on average."}, "notes": ["That is with the moments along c, and is only an estimate, since a magnet's band edges may be other states in the two methods.", "Coordinates of k are in the reciprocal axes of the conventional cell.", "The remaining notes are on the crystal's structure and ground state.", "r²SCAN binds monovalent Cu in oxides too weakly against divalent Cu and the metal, by about 0.1 eV for each Cu atom in our test against measurement. So it makes Cu₂O unstable against CuO and Cu, though the real one is stable. r²SCAN binds monovalent Cu in halides too weakly against divalent Cu and the metal, by 0.3 to 0.5 eV for each Cu atom in our tests against measurement. So it makes the real CuCl, CuBr and CuI unstable, and halides with less Cu too stable.", "r²SCAN+rVV10 can choose the wrong magnetic order, or give one to a crystal that really has none."], "caution": "The crystal's structure or ground state is in some doubt; see the notes after the results.", "structure": {"cell": {"a": 18.282, "b": 6.058, "c": 15.342, "beta": 119.24}, "sites": [["Pb", "4i", 0.2079, 0, 0.3611], ["Cu", "2a", 0, 0, 0], ["Cu", "2d", 0, 0.5, 0.5], ["Cu", "4i", 0.0681, 0, 0.4652], ["Cu", "4i", 0.3478, 0, 0.1634], ["Cu", "4i", 0.4391, 0, 0.0448], ["Cu", "8j", 0.0136, 0.2463, 0.2568], ["Se", "4i", 0.1302, 0, 0.7094], ["Se", "4i", 0.3556, 0, 0.7994], ["Cl", "4i", 0.0638, 0, 0.9185], ["Cl", "4i", 0.2122, 0, 0.5595], ["Cl", "4i", 0.234, 0, 0.1811], ["Cl", "4i", 0.3005, 0, 0.9915], ["Cl", "4i", 0.413, 0, 0.5522], ["O", "4i", 0.0544, 0, 0.5839], ["O", "4i", 0.0686, 0, 0.342], ["O", "4i", 0.4397, 0, 0.9183], ["O", "4i", 0.4589, 0, 0.1775], ["O", "8j", 0.0948, 0.2203, 0.746], ["O", "8j", 0.1176, 0.2836, 0.2506]], "relaxed_in": "r²SCAN+rVV10", "starting_structure": "a measured one from the Crystallography Open Database"}, "values": {"band_gap_eV": 2.37, "gap_type": "indirect", "valence_top_at": "zone-boundary point k = (0.5, 0.5, −0.5)", "conduction_bottom_at": "Γ", "least_direct_gap_eV": 2.44, "least_direct_gap_at": "Γ", "band_gap_with_spin_orbit_eV": 2.33, "sizes_of_the_largest_moments_within_atomic_spheres_μB": {"Cu": 0.74, "O": 0.2, "Cl": 0.11}}, "ground_state": {"method": "r²SCAN+rVV10", "program": "dft", "energy_above_hull_meV_per_atom": 16, "band_gap_eV": 0.41, "band_gap_with_spin_orbit_eV": 0.37, "magnetic_order": "antiferromagnetic"}, "notes_on_the_results": {"notes": ["The gap with spin–orbit coupling is HSE06's, less the 0.04 eV that the coupling takes from the gap in r²SCAN+rVV10 on this structure.", "The coupling changes the ground state's gap by at most a third, and on average narrows its direct gaps by under a third of the least one, so the bands are taken not to be inverted by it.", "The remaining notes are on the crystal's structure and ground state.", "The ground state's band edges weren't searched for again with spin–orbit coupling, so its gap with that may be too wide."]}, "run_times": {"this_property": ["HSE06 single point with band energies (44 atoms, 12 k-points, bands at 4 k-points, spin-polarised): 4.0 min on 32 vCPUs (Intel Xeon)."]}}